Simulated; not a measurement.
{"formula": "Na3Bi", "space_group": "P-3c1", "property": "point defect", "of": {"defect": "Bi vacancy"}, "method": {"name": "r²SCAN+rVV10 supercell at one k-point, searched from several starting structures in PBEsol, corrected for its size, and set against HSE06's band edges", "program": "VASP 6.6.1, with our DFT code for the band edges and the permittivity, and pydefect 0.10.1 for the correction", "known_error": "Seven anion vacancies' levels were 0.6 eV from measured ones on average; formation energies were 0.5 eV off for Schottky and Frenkel pairs, nearly all in halides, and a like calculation of neutral oxygen vacancies was 0.8 eV off."}, "notes": ["The remaining notes are on the crystal's structure and ground state.", "Without spin–orbit coupling, the gap in r²SCAN+rVV10 of a compound of Pb, Bi or Po can be far wider than the real one, as it is in PbTe and Bi₂Te₃.", "With spin–orbit coupling a gap in r²SCAN+rVV10 is usually too narrow, so it needn't be nearer the real one than the gap without."], "caution": "Some of these results are doubtful; see the notes after them.", "values": {"host_band_gap_eV": 0.23, "stable_charges": [2, 1], "further_charges_may_be_stable": true, "transition_levels": [{"charges": "+2/+1", "above_valence_band_eV": null, "below_conduction_band_eV": null}], "formation_energy_with_fermi_level_at_valence_band_top_eV": {"+3": -0.1, "+2": -0.42, "+1": null}, "formation_energy_with_fermi_level_in_mid_gap_eV": -0.19, "growth_for_these_energies": {"favours_the_defect": "most", "chemical_potentials_from_elements_at_0_K_eV": {"Bi": -1.98}, "in_equilibrium_with": ["elemental Na"]}, "opposite_growth": {"chemical_potentials_from_elements_at_0_K_eV": {"Bi": -0.17}, "in_equilibrium_with": ["solid NaBi from the Materials Project"], "adds_to_formation_energy_eV": 1.81}, "unpaired_electrons": {"+2": 1}}, "structure": {"cell": {"a": 9.35, "c": 9.584}, "sites": [["Na", "2a", 0, 0, 0.25], ["Na", "4d", "1/3", "2/3", 0.2169], ["Na", "12g", 0.0239, 0.3467, 0.4166], ["Bi", "6f", 0.6651, 0, 0.25]], "relaxed_in": "r²SCAN+rVV10", "starting_structure": "a calculated one from the Materials Cloud three-dimensional crystals database, as copied in the data set Massive Atomic Diversity"}, "ground_state": {"method": "r²SCAN+rVV10", "program": "our DFT code", "energy_above_hull_meV_per_atom": 0, "magnetic_order": "none"}, "notes_on_the_results": {"notes": ["Charges from +3 to +1 were calculated, in a supercell of 72 atoms whose images lie 9.6 Å apart. There, at one mean-value k-point, away from Γ, VASP relaxed six defect structures with PBEsol, and then, with r²SCAN+rVV10, the best at each charge that the defect held. A relaxation stops, often at its first step in the second functional, once it is predicted to gain under 4 meV more in the first or 8 meV in the second, and that gain is counted. One that runs out of steps may have up to 50 meV left. The size correction (after Kumagai and Oba) uses a static permittivity taken as 13.1 to 14.7 by axis. In our DFT code's perturbation theory with r²SCAN a polar vibration is too near zero in frequency to fix the permittivity, and that vibration is taken as real and very soft. That functional gives this crystal a direct gap of only 0.29 eV, so the permittivity is a rough one, from a coarse k-mesh that avoids the points of high symmetry.", "Aligned by the mean electrostatic potential, HSE06's valence-band top lies 0.15 eV below r²SCAN+rVV10's, and its conduction-band bottom 0.18 eV below r²SCAN+rVV10's, whose gap is 0.26 eV with the supercell's settings. Spin–orbit coupling is left out, and may narrow that gap by up to about 1 eV. Unless it is said below, a deep level stays put while those edges move, so its depth changes by that edge's shift.", "The level (+2/+1) isn't given: a further electron may well be held like the one before it, but this method can't show how deeply. It isn't known whether the defect can turn negative.", "At a charge of +2, with one unpaired electron and 65% of the atoms' spin on seven Bi, its 11 nearest Na (at first 3.13 to 3.67 Å away) move by up to 0.5 Å outwards.", "These further numbers aren't settled. By r²SCAN+rVV10's own states, at +3, +2 and +1, (+2/+1) lies 0.07 eV inside the conduction band.", "Whether a charge more negative than +1 is stable isn't known, since that turns on an energy that this method can't give.", "These numbers aren't settled, and are only for information. With the Fermi level at the valence-band top, the formation energy came out at −0.21 eV or less at a charge of +1 and 0.02 eV or less at 0. A bound isn't a run's energy, but that of the next charge with a weakly bound carrier added.", "With the Fermi level less than 0.21 eV above the valence-band top its energy is below zero, so it would form until it had pushed the Fermi level back."]}, "run_times": {"this_property": ["Our DFT code, r²SCAN single point (24 atoms, 18 k-points): 17 s on 4 vCPUs (AMD EPYC).", "Our DFT code, r²SCAN single point (24 atoms, 4×4×4 k-mesh): 10 s on 16 vCPUs (AMD EPYC).", "Our DFT code, r²SCAN single point with band energies (24 atoms, 48 k-points, bands at 39 k-points): 16 s on 16 vCPUs (AMD EPYC).", "Our DFT code, r²SCAN single point with band energies, 2 runs (24 atoms): 25 s (3×3×3 k-mesh, bands at 4 k-points) and 31 s (48 k-points, bands at 3 k-points) on 4 vCPUs.", "Our DFT code, HSE06 single point (24 atoms, 3×3×3 k-mesh): 57 s on 32 vCPUs (AMD EPYC).", "Our DFT code, HSE06 single point with band energies, 2 runs (24 atoms, 3×3×3 k-mesh, bands at 4 k-points): 3.7 to 4.2 min each on 32 vCPUs (Intel Xeon).", "Our DFT code, r²SCAN DFPT permittivity and Born charges with their ground state (24 atoms, 18 k-points): 10 min on 16 vCPUs (Intel Xeon).", "Our DFT code, r²SCAN DFPT Γ-point phonons with their ground state (24 atoms, 18 k-points): 38 min on 16 vCPUs (Intel Xeon).", "pydefect, finite-size charge corrections, 9 runs: 2 to 3 s each on 4 vCPUs (AMD EPYC), summing to 21 s.", "Its runs, timed or not, include those on the perfect crystal, and any on an element, but not those behind its hull of competing phases."]}}